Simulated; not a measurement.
{"formula": "Sr3Rh2Au2Ge4", "space_group": "Immm", "property": "Bader charges", "method": {"name": "r²SCAN, with Bader's analysis of the density", "program": "our DFT code", "known_error": "In our tests on over 100 crystals, our DFT code's and VASP's mean charges of an element differed by 0.01 e in the median, and by about 0.3 e at most, in perchlorates, where our DFT code's match a calculation with all the electrons."}, "notes": ["Sites are numbered by element in the order of the structure's list, and are given only where an element's atoms differ by 0.05 e or more.", "A Bader charge is not an oxidation state: in a salt it's usually smaller, and in an alloy it also counts how the atoms share the space.", "Our own script averages the atoms' charges, and gives any maximum of the density on a bond between two like atoms of a non-metal or metalloid to those atoms.", "Electrons between the atoms, as in an electride, count as an atom's unless the density has a maximum there.", "The values leave out spin–orbit coupling."], "values": {"mean_charges_e": {"Sr": 1.42, "Rh": -0.62, "Au": -1.03, "Ge": -0.24}, "charges_of_unlike_sites_e": {"Ge1": -0.52, "Ge2": 0.03}, "mean_basin_volumes_Å3": {"Sr": 18.4, "Rh": 20.7, "Au": 29.4, "Ge": 21.4}}, "structure": {"cell": {"a": 4.315, "b": 4.362, "c": 25.59}, "sites": [["Sr", "2a", 0, 0, 0], ["Sr", "4j", 0.5, 0, 0.3516], ["Rh", "4i", 0, 0, 0.2496], ["Au", "4j", 0.5, 0, 0.1003], ["Ge", "4i", 0, 0, 0.4519], ["Ge", "4j", 0.5, 0, 0.2025]], "relaxed_in": "r²SCAN", "starting_structure": "a calculated one from the Open Quantum Materials Database"}, "ground_state": {"method": "r²SCAN", "program": "our DFT code", "energy_above_hull_meV_per_atom": 5, "magnetic_order": "none"}, "run_times": {"this_property": ["Our DFT code, r²SCAN single point with Bader charges (11 atoms, 400 k-points): 55 s on 4 vCPUs (AMD EPYC)."]}}